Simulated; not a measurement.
{"title": "On GaN(0001), with three Cl for every four top Ga atoms, one Ga atom takes 1 CH₃ in exchange for the surface's halide", "sort": "ligand exchange", "process": "A model of a step in thermal atomic layer etching. Materials and reagents are varied systematically, so this pair needn't be a known or workable etch.", "surface": "GaN(0001), with three Cl for every four top Ga atoms. The reacting atom is one of the top Ga atoms, chosen for its bonds to Cl. It starts with 3 N and 2 Cl as neighbours, of which no Cl is terminal.", "notation": "Each energy is that of its equation's right side less the left, so it's negative where energy is released. What isn't in square brackets is a gas.", "series": [{"series": "On chlorides, heavier halides and chlorinated surfaces, a metal atom takes 1 CH₃ in exchange for the surface's halide", "what_changes": "the surface", "here": "GaN(0001), with three Cl for every four top Ga atoms"}, {"series": "On GaN(0001), with three Cl for every four top Ga atoms, one Ga atom takes 1 of an anionic ligand in exchange for the surface's halide", "what_changes": "the ligand", "here": "CH₃"}, {"series": "On GaN(0001), with three Cl for every four top Ga atoms, one Ga atom takes one CH₃ after another", "what_changes": "their number", "here": 1}], "method": {"slab": "The slab was cut from the bulk crystal, with 4 bilayers, and H on three in four of the back's N atoms, which fills its bands. The lowest 2 bilayers and those H are held. For this record DFT relaxed all but the 57 held atoms of the slab's 114 (Ga₄₈N₄₈H₉Cl₉), in a periodic cell of 11.01 by 11.01 Å at 120° (1.05 nm²) that is 32.5 Å high.", "dft": "Plane-wave PAW DFT in our DFT code, with a cutoff of 570 eV (around which the plane waves fade out), a 2×2 mesh of k-points shifted from Γ by 0.5 and 0.5 of a step, Gaussian smearing of 0.02 eV and a dipole correction. Each gas is one molecule in a box, at the same cutoff. Structures were converged on r²SCAN+rVV10's own forces, to 0.03 eV/Å unless a doubt says otherwise, by our optimiser, in which a learned potential only chooses the next point. Each energy is then a single point with a search for lower electronic states, magnetic ones included. The values in HSE06-D3(BJ), rev-vdW-DF2, RPBE and ωB97M-V are such single points on r²SCAN+rVV10's structures, and not those methods' own minima or saddles. RPBE has no dispersion term, so can put a state that dispersion binds, as it does a large adsorbed molecule, far too high.", "search": "Each changed surface was searched with the potential PET-MAD-S 1.6, learned from r²SCAN without spin, with D3(BJ) added, in 144 relaxations from random starts, short hot dynamics, ligands placed anew and hops of anions. Only forms in which every ligand is whole and bonded to the reacting atom, and no other metal atom has moved by over 1.6 Å, were counted. Molecules' shapes and spins were searched with the learned potential OrbMol-v2. DFT relaxed the lowest one or few of each, and its own lowest is given. A lower form may exist."}, "known_errors": ["This sort missed our check against the temperatures at which chlorosilanes and TiCl₄ begin to etch fluoride powders, which tests only an order. Over 17 cases, the energy of an atom's whole removal from one flat face in r²SCAN+rVV10 put 28 of 38 like pairs (74%) in the measured order, where the mark was 75% and chance gives 50%. Those cases rest on seven slabs, and no other ligand or sort of surface was tested.", "A search with twice the effort and another seed led DFT to a form of one of the changed surfaces over 0.1 eV lower in 11 of 46 repeated cases (by up to 1.33 eV). Those repeats were made without any deeper search. On halides, slabs with 1.5 to 2.1 times the atoms changed 12 cases' energies by 0.076 eV on average (2.1% of their mean size), and by at most 0.22. VASP, on the same structures and where it found the same total moments, changed 26 cases' energies by 0.035 eV on average (1.3% of their mean size), and by at most 0.18. A finer k-mesh changed 24 cases' energies by 0.007 eV on average (0.2% of their mean size), and by at most 0.08.", "With two or more ligands on the atom, one search alone can miss a far lower form. ", "Molecules and crystals passed our check of the changes between like cases, against measured or tabulated enthalpies, which include the vibrations that these energies lack. r²SCAN+rVV10's mean errors, with their shares of the enthalpies' mean size, were 0.17 eV (5%) for 19 sublimations of halides, 0.10 eV (9%) for 13 gaseous dimers and adducts, 0.31 eV (33%) for 9 gas reactions that each exchange two to four F for Cl (half of it from InF₃ alone) and 0.33 eV (35%) for 4 reactions that form gaseous acetylacetonates. In the first two groups its values mostly lie above the enthalpies. On r²SCAN+rVV10's structures the four shares were 4, 8, 50 and 52% in HSE06-D3(BJ); 11, 10, 39 and 46% in rev-vdW-DF2; 43, 42, 41 and 53% in RPBE; 4, 5, 35 and 24% in ωB97M-V.", "Energies are electronic ones, extrapolated to no smearing, with no zero-point, thermal or entropy terms and no spin–orbit coupling. They hold for this slab and coverage, and the slab's size wasn't varied for this case.", "These are differences between minima. No barrier was calculated, nor any decomposition of the ligands, and each gas is the one written molecule, though some would condense or form larger ones."], "doubts": ["The slab is undoped, so the field of the crystal's spontaneous polarisation isn't screened by carriers."], "values": [{"quantity": "energy to take up the last ligand from its acid", "definition": "[the starting surface] + CH₄ → [the surface with 1 CH₃ on its Ga atom and 1 Cl fewer] + HCl", "eV": {"r²SCAN+rVV10": 1.36, "HSE06-D3(BJ)": 1.32, "rev-vdW-DF2": 1.27, "RPBE": 1.26, "ωB97M-V": 1.27}, "agreement": "The 4 methods with dispersion agree on the sign, and span 0.09 eV, or 7% of r²SCAN+rVV10's value. RPBE, without dispersion, has the same sign as r²SCAN+rVV10."}], "notes": ["With 1 CH₃, 2 of the surface's own Cl have gone to new sites, and that state's energy includes this, on which the methods can differ much."], "states": {"about": "All of these are r²SCAN+rVV10's, unless a key names another method. An atom's number is its place in the cell, and a bonded neighbour is any atom within about 1.3 times the sum of the covalent radii. A slab's gap and edges are those of the whole thin slab at its k-points, surface states and underside included, so they aren't the material's own. Those points omit Γ, so they can overstate even the slab's gap, and serve only to compare states. The dipole is the whole cell's, and is positive where its positive end is on top. Numbers differ from state to state. Positions are those of the reacting atom, its ligands and their bonded neighbours, or of the atoms around a vacancy, with the vacuum along +z.", "each": [{"state": "the starting surface", "formula": "Ga₄₈N₄₈H₉Cl₉", "bonded_neighbours_Å": {"Ga90": "N74 1.95, N78 1.97, N81 1.98, Cl111 2.58, Cl107 2.64"}, "bonds_that_tie_it_to_the_surface_Å": {"Ga90": [1.95, 1.97, 1.98, 2.58, 2.64]}, "bader_charges_e": {"Ga90": 1.68}, "gap_eV": {"r²SCAN+rVV10": 3.03, "HSE06-D3(BJ)": 3.75}, "band_edges_from_the_vacuum_eV": {"r²SCAN+rVV10": {"highest_filled": -7.92, "lowest_empty": -4.89}, "HSE06-D3(BJ)": {"highest_filled": -8.5, "lowest_empty": -4.75}}, "dipole_e_Å": -2.03, "positions_Å": "N74 3.71 -0.10 14.73; N78 3.63 3.10 14.79; N81 6.39 1.68 14.70; Ga90 4.57 1.50 15.44; Cl107 2.76 0.96 17.29; Cl111 6.00 0.35 17.26"}, {"state": "the surface with 1 CH₃ on its Ga atom and 1 Cl fewer", "formula": "Ga₄₈CH₁₂N₄₈Cl₈", "other_starts_relaxed_by_dft_lie_higher_by_eV": [0.0, 0.0, 0.01], "bonded_neighbours_Å": {"Ga90": "C114 1.95, N74 1.98, N78 2.00, N81 2.01"}, "bonds_that_tie_it_to_the_surface_Å": {"Ga90": [1.98, 2.0, 2.01]}, "ligands'_bonds_to_metal_atoms_Å": ["CH₃: C114–Ga90 1.95"], "rise_from_its_starting_place_Å": 0.12, "bader_charges_e": {"Ga90": 1.52, "C114": -0.43, "sum over the ligands": -0.36}, "gap_eV": {"r²SCAN+rVV10": 2.88, "HSE06-D3(BJ)": 3.62}, "band_edges_from_the_vacuum_eV": {"r²SCAN+rVV10": {"highest_filled": -7.76, "lowest_empty": -4.87}, "HSE06-D3(BJ)": {"highest_filled": -8.36, "lowest_empty": -4.74}}, "dipole_e_Å": -2.02, "positions_Å": "N74 3.67 0.01 14.76; N78 3.70 3.09 14.68; N81 6.50 1.56 14.82; Ga90 4.63 1.55 15.56; C114 4.89 1.53 17.50; H115 4.02 1.15 18.02; H116 5.73 0.88 17.74; H117 5.13 2.53 17.87"}, {"state": "CH₄", "formula": "CH₄", "bonded_neighbours_Å": {"H1": "C2 1.09"}, "bader_charges_e": {"H1": -0.01, "C2": 0.02}}, {"state": "HCl", "formula": "HCl", "bonded_neighbours_Å": {"H1": "Cl2 1.28"}, "bader_charges_e": {"H1": 0.29, "Cl2": -0.29}}]}, "run_times": ["r²SCAN+rVV10 relaxation in our DFT code, with the learned potential PET-MAD choosing the steps, 5 runs (114 to 117 atoms): 104 to 243 s each on 16 vCPUs (AMD EPYC, Intel Xeon).", "r²SCAN+rVV10 single point in our DFT code, with a search for lower electronic states, 5 runs (114 to 117 atoms): 171 to 250 s each on 16 vCPUs (AMD EPYC, Intel Xeon).", "search for low forms with the learned potential PET-MAD and D3(BJ), 2 runs (114 to 117 atoms): 1,134 to 3,644 s each on 16 vCPUs (AMD EPYC).", "rev-vdW-DF2 single point in our DFT code, with a search for lower electronic states, 2 runs (114 to 117 atoms): 173 to 257 s each on 16 vCPUs (Intel Xeon).", "RPBE single point in our DFT code, with a search for lower electronic states, 2 runs (114 to 117 atoms): 128 to 129 s each on 16 vCPUs (AMD EPYC).", "HSE06-D3(BJ) single point in our DFT code, with a search for lower electronic states, 2 runs (114 to 117 atoms): 27 to 28 s each on one H100.", "ωB97M-V single point in our DFT code, with a search for lower electronic states, 2 runs (114 to 117 atoms): 77 to 86 s each on one H100.", "search for a molecule's low forms with the learned potential OrbMol-v2, 2 runs (2 to 5 atoms): 9 to 12 s each on 8 vCPUs (AMD EPYC).", "r²SCAN+rVV10 relaxation of a molecule in our DFT code, with the learned potential OrbMol-v2 choosing the steps, 2 runs (2 to 5 atoms): 12 to 13 s each on 16 vCPUs (AMD EPYC).", "r²SCAN+rVV10 single point of a molecule in our DFT code, with a search for lower electronic states, 2 runs (2 to 5 atoms): 34 to 37 s each on 8 vCPUs (AMD EPYC).", "rev-vdW-DF2 single point of a molecule in our DFT code, with a search for lower electronic states, 2 runs (2 to 5 atoms): 21 to 30 s each on 8 vCPUs (AMD EPYC).", "RPBE single point of a molecule in our DFT code, with a search for lower electronic states, 2 runs (2 to 5 atoms): 9 to 11 s each on 8 vCPUs (AMD EPYC).", "HSE06-D3(BJ) single point of a molecule in our DFT code, with a search for lower electronic states, 2 runs (2 to 5 atoms): 17 to 21 s each on 8 vCPUs (AMD EPYC).", "ωB97M-V single point of a molecule in our DFT code, with a search for lower electronic states, 2 runs (2 to 5 atoms): 60 to 72 s each on 8 vCPUs (AMD EPYC)."]}